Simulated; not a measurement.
{"formula": "Na2SrEuF8", "space_group": "I-4m2", "property": "orbital make-up of the electronic states", "method": {"name": "r²SCAN, with Löwdin's projections of the states", "program": "our DFT code", "known_error": "In our tests on 61 crystals, our DFT code and VASP agreed within 0.05 eV on a centre and 1 point on a share nine times in ten, but another choice of orbitals often changes a share by 10 to 60% of itself, and typically moves a centre by 0.1 eV, or by 0.3 for an early metal's d and 0.7 for a metal's p."}, "notes": ["Our DFT code projects the states on free atoms' orbitals, made orthogonal by Löwdin's method, and our own script averages over energy, so counts and shares are approximate.", "A shell's centre is the mean energy of the middle 80% of its filled states, over all its element's atoms, and its marks are the means around their 10% and 90% points. Its count includes its share of the bonds, so a formally empty shell has one too.", "What a shell has below the lowest energy that is counted, as in the 2s bands of N, O and F, is left out, so its count can be short.", "Energies are from the valence-band top, and states are counted down to −12 eV. A shell may have gaps between its marks, so its centre is a mean and needn't be a level. Weight in a distant band can pull a mark far out, and the centre too.", "The shares of the highest filled and the lowest empty state are means over any states that are degenerate with them. Those within 0.3 eV can differ, since a flatter band nearby can outweigh that state.", "The rest of the states lies in shells that aren't named, such as most elements' outer s, or in no orbital, as between the atoms. Most metals' empty p shells aren't projected on, so their neighbours' counts and shares take in part of that weight.", "The empty d shell of Sr is projected on for the shares, and not for the counts.", "The d shells of Sr and Eu are wide enough to take in part of the neighbours' states, so their weight in the filled states can be too high.", "These states are calculated without spin–orbit coupling, which would split Eu 4f.", "The remaining notes are on the crystal's structure and ground state.", "r²SCAN puts Eu's filled 4f levels too high, which narrows the gap of a compound of divalent Eu or closes it, and its volume can be 5% too small. It also binds trivalent Eu too weakly, by about 0.6 eV for each Eu atom beyond its usual error, in our test against measurement.", "Beside the open 4f shell of trivalent Ce, Eu or Yb, the gap in r²SCAN usually opens at the 4f levels, and was 4 to 8 times too narrow in our tests on five oxides.", "r²SCAN can choose the wrong magnetic order, or give one to a crystal that really has none."], "caution": "The crystal's structure or ground state is in some doubt; see the notes after the results.", "structure": {"cell": {"a": 5.5, "c": 11.174}, "sites": [["Na", "2a", 0, 0, 0], ["Na", "2c", 0, 0.5, 0.25], ["Sr", "2b", 0, 0, 0.5], ["Eu", "2d", 0, 0.5, 0.75], ["F", "16j", 0.2342, 0.2613, 0.8679]], "relaxed_in": "r²SCAN", "starting_structure": "a calculated one from the Alexandria database"}, "values": {"filled_shells": {"Eu 5d": {"electrons_per_atom": 1.0, "centre_eV": -2.33, "lower_mark_eV": -2.7, "upper_mark_eV": -1.8}, "Eu 4f": {"electrons_per_atom": 5.9, "centre_eV": -1.6, "lower_mark_eV": -2.4, "upper_mark_eV": -0.6}, "F 2p": {"electrons_per_atom": 5.6, "centre_eV": -1.36, "lower_mark_eV": -2.5, "upper_mark_eV": -0.4}}, "shares_within_0.3_eV_of_the_valence_band_top_percent": {"F 2p": 91, "Eu 4f": 8, "the rest": 1}, "shares_within_0.3_eV_of_the_conduction_band_bottom_percent": {"Eu 4f": 58, "F 2p": 40, "the rest": 2}, "shares_of_the_highest_filled_state_percent": {"F 2p": 98, "Eu 4f": 1}, "shares_of_the_lowest_empty_state_percent": {"Eu 4f": 72, "F 2p": 26, "the rest": 2}, "other_spins_edge_below_the_valence_band_top_eV": 0.13, "other_spins_edge_above_the_conduction_band_bottom_eV": 4.0, "top_and_bottom_have_opposite_spins": false}, "ground_state": {"method": "r²SCAN", "program": "our DFT code", "energy_above_hull_meV_per_atom": 16, "magnetic_order": "ferromagnetic", "kind_of_order_is_decided_in_this_method": false}, "notes_on_the_results": {"notes": ["The remaining notes are on the crystal's structure and ground state.", "Its Eu has a moment of about 6 μB, which marks it as trivalent, or nearly so. The real trivalent ion has no moment in its ground state, since its orbital moment, which is left out here, cancels its spin. r²SCAN also puts its one empty majority-spin 4f level at or just above the Fermi level, which closes any real gap or makes it far too narrow.", "The magnetic order is undecided, since the lowest states are too close to rank with confidence.", "A distortion to a lower symmetry shifts atoms by up to 0.03 Å, which is averaged out in the structure that is given."]}, "run_times": {"this_property": ["Our DFT code, r²SCAN single point with density of states, 2 runs (12 atoms, 7×7×7 k-mesh, 11×11×11 k-mesh for the density of states, spin-polarised): 1.9 to 2.3 min each on 16 vCPUs (Intel Xeon).", "Of these, the runs added for the analysis of the shells (methods run: r²SCAN) used 30 vCPU-minutes.", "Of these, the runs added for the analysis of the band edges (methods run: r²SCAN) used 37 vCPU-minutes.", "A calculation may also rest on runs that weren't added for it."]}}